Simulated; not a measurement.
{"formula": "CaYO2Cl", "space_group": "C2/m", "property": "relaxed structure and formation energy", "method": {"name": "r²SCAN", "program": "dft", "known_error": "On oxides and halides in our tests, it missed measured formation enthalpies by 0.07 eV per atom and volumes by 1% on average. Its competing phases and elements may have used any of our builds. Put on one zero, their energies agreed within 0.13 meV per atom in nine of ten, but about one magnetic run in fifty ended in another state."}, "notes": ["A learned potential took the relaxation's first steps, and DFT finished it. No distortion of lower symmetry was looked for, except any that an order of spins or orbitals brings, so the crystal may be unstable against one.", "The hull is built from a list of measured and predicted phases of these elements, in the same method. Most of those were relaxed by a learned potential and then loosely by DFT, which in a few left the potential's cell as it was.", "In our tests the cohesive energies of 22 transition metals missed by 0.4 eV per atom on average, and a compound carries its elements' errors in proportion.", "A label such as O1 counts that element's sites, in the structure's order.", "Our list of phases has no other structure of this formula, so none was compared.", "The gap in r²SCAN is typically 20 to 30% too narrow, by our tests."], "structure": {"cell": {"a": 12.122, "b": 3.969, "c": 7.938, "beta": 98.28}, "sites": [["Ca", "4i", 0.1002, 0, 0.2962], ["Y", "4i", 0.3668, 0, 0.048], ["O", "4i", 0.181, 0, 0.0617], ["O", "4i", 0.4604, 0, 0.8172], ["Cl", "4i", 0.151, 0, 0.6489]], "relaxed_in": "r²SCAN", "before_relaxation": {"source": "a calculated one from the Open Quantum Materials Database", "space_group": "C2/m", "cell": {"a": 11.947, "b": 3.969, "c": 7.98, "beta": 99.82}, "sites": [["Ca", "4i", 0.1089, 0, 0.2995], ["Y", "4i", 0.3683, 0, 0.0485], ["O", "4i", 0.1803, 0, 0.0607], ["O", "4i", 0.4569, 0, 0.812], ["Cl", "4i", 0.1558, 0, 0.6481]]}}, "values": {"formation_energy_eV_per_atom": -3.381, "energy_above_hull_meV_per_atom": 29, "cohesive_energy_eV_per_atom": 6.02, "band_gap_eV": 4.68, "gap_is_direct": true, "least_direct_gap_eV": 4.68, "density_g_per_cm3": 3.45, "volume_Å3_per_atom": 18.89, "magnetic_order": "none", "dimensions_of_bonding": 3, "is_polar": false, "nearest_neighbours_Å": {"Y–O": 2.21, "Ca–O": 2.22, "Ca–Cl": 2.78}, "neighbours": {"Ca": "3 O (1 at 2.22 and 2 at 2.26 Å), 4 Cl (1 at 2.78, 1 at 3.14 and 2 at 3.58 Å) and 2 Y at 3.45 Å", "Y": "5 O (3 at 2.21, 1 at 2.27 and 1 at 2.29 Å) and 2 Cl at 3.15 Å [1 more Cl at 3.81 Å]", "O1": "3 Y (2 at 2.21 and 1 at 2.27 Å) and 1 Ca at 2.22 Å", "O2": "2 Y at 2.21 and 2.29 Å and 2 Ca at 2.26 Å", "Cl": "4 Ca (1 at 2.78, 1 at 3.14 and 2 at 3.58 Å) and 2 Y at 3.15 Å"}, "shortest_distances_of_other_pairs_Å": {"Y–Y": 3.42, "Ca–Ca": 3.97}, "lowest_mixture_of_other_formulas": [{"formula": "Y2O3", "space_group": "Ia-3", "share_of_atoms": 0.5, "formation_energy_eV_per_atom": -3.871, "structure_is_from": "the Materials Project"}, {"formula": "Ca4OCl6", "space_group": "P6_3mc", "share_of_atoms": 0.367, "formation_energy_eV_per_atom": -2.849, "structure_is_from": "the Materials Project"}, {"formula": "CaO", "space_group": "Fm-3m", "share_of_atoms": 0.133, "formation_energy_eV_per_atom": -3.219, "structure_is_from": "the Materials Project"}], "energy_above_that_mixture_meV_per_atom": 29}, "notes_on_the_results": {"notes": ["Through its 3 O and 4 Cl, Ca shares a face with 1 Y, edges with 5 Ca and 4 Y, and corners with 4 Ca and 4 Y. Through its 5 O and 2 Cl, Y shares a face with 1 Ca, edges with 4 Ca and 5 Y, and corners with 4 Ca.", "The formation energy is relative to fcc Ca, hcp Y (ferromagnetic in r²SCAN, unlike the real metal; the moments lower that metal by about 40 meV per Y atom), O₂ molecules and Cl₂ molecules.", "No moments survive from a start with parallel spins.", "The band gap is direct, at Γ."]}, "run_times": {"relaxation_and_ground_state": ["The learned potential PET-MAD, first guess at the structure, which DFT may not use (10 atoms): 13 s on 4 vCPUs (AMD EPYC).", "r²SCAN single point, 2 runs (10 atoms): 11 s (200 k-points) and 20 s (48 k-points, spin-polarised) on 4 vCPUs (Intel Xeon).", "r²SCAN relaxation (10 atoms, 48 k-points, 5 steps): 23 s on 4 vCPUs (Intel Xeon).", "r²SCAN single point with band energies (10 atoms, 48 k-points, bands at 112 k-points): 10 s on 16 vCPUs (Intel Xeon).", "r²SCAN single point with band energies (10 atoms, 48 k-points, bands at 5 k-points): 10 s on 4 vCPUs (Intel Xeon).", "Together these used 7.8 vCPU-minutes."]}}